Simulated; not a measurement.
{"formula": "La4BiSbS2", "space_group": "P2/m", "property": "Bader charges", "method": {"name": "r²SCAN+rVV10, with Bader's analysis of the density", "program": "our DFT code", "known_error": "In our tests on over 100 crystals, our DFT code's and VASP's mean charges of an element differed by 0.01 e in the median, and by about 0.3 e at most, in perchlorates, where our DFT code's match a calculation with all the electrons."}, "notes": ["A Bader charge is not an oxidation state: in a salt it's usually smaller, and in an alloy it also counts how the atoms share the space.", "Our own script averages the atoms' charges, and gives any maximum of the density on a bond between two like atoms of a non-metal or metalloid to those atoms.", "Electrons between the atoms, as in an electride, count as an atom's unless the density has a maximum there.", "The values leave out spin–orbit coupling."], "values": {"mean_charges_e": {"La": 1.57, "Bi": -1.56, "Sb": -1.66, "S": -1.53}, "mean_basin_volumes_Å3": {"La": 23.9, "Bi": 43.2, "Sb": 42.2, "S": 30.3}}, "structure": {"cell": {"a": 7.6, "b": 4.41, "c": 7.644, "beta": 109.61}, "sites": [["La", "2m", 0.2718, 0, 0.7545], ["La", "2n", 0.2741, 0.5, 0.2607], ["Bi", "1a", 0, 0, 0], ["Sb", "1f", 0, 0.5, 0.5], ["S", "1e", 0.5, 0.5, 0], ["S", "1g", 0.5, 0, 0.5]], "relaxed_in": "r²SCAN+rVV10", "starting_structure": "a calculated one from the Alexandria database"}, "ground_state": {"method": "r²SCAN+rVV10", "program": "our DFT code", "energy_above_hull_meV_per_atom": 53, "magnetic_order": "none"}, "run_times": {"this_property": ["Our DFT code, r²SCAN+rVV10 single point with Bader charges (8 atoms, 384 k-points): 16 s on 16 vCPUs (AMD EPYC)."]}}